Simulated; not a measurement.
{"formula": "AgOsF6", "space_group": "R-3", "property": "relaxed structure and formation energy", "method": {"name": "r²SCAN", "program": "dft", "known_error": "On oxides and halides in our tests, it missed measured formation enthalpies by 0.07 eV per atom and volumes by 1% on average. Its competing phases and elements may have used any of our builds. Put on one zero, their energies agreed within 0.13 meV per atom in nine of ten, but about one magnetic run in fifty ended in another state."}, "notes": ["A learned potential took the relaxation's first steps, and DFT finished it. No distortion of lower symmetry was looked for, except any that an order of spins or orbitals brings, so the crystal may be unstable against one.", "The values with spin–orbit coupling rest on a further run, with no atom moved and the spins started along c. All the others leave it out.", "The hull is built from a list of measured and predicted phases of these elements, in the same method. Most of those were relaxed by a learned potential and then loosely by DFT, which in a few left the potential's cell as it was.", "In our tests the cohesive energies of 22 transition metals missed by 0.4 eV per atom on average, and a compound carries its elements' errors in proportion.", "The formation energy is relative to fcc Ag, hcp Os and F₂ molecules.", "Its gap is called direct or indirect in the zone of the magnetic cell, which is twice as large as the crystal's primitive cell and folds its bands.", "With spin–orbit coupling a gap in r²SCAN is usually too narrow, so it needn't be nearer the real one than the gap without.", "The magnetic orders were compared without spin–orbit coupling, which is strong on Os, and can change which is lowest.", "r²SCAN can choose the wrong magnetic order, or give one to a crystal that really has none."], "caution": "Some of these results are doubtful; see the notes after them.", "values": {"formation_energy_eV_per_atom": -1.857, "energy_above_hull_meV_per_atom": 0, "cohesive_energy_eV_per_atom": 3.89, "band_gap_eV": 1.55, "gap_is_direct": false, "least_direct_gap_eV": 1.62, "density_g_per_cm3": 5.63, "volume_Å3_per_atom": 15.19, "magnetic_order": "antiferromagnetic", "kind_of_order_is_decided_in_this_method": true, "net_moment_μB_per_formula_unit": 0.0, "formation_energy_with_spin_orbit_eV_per_atom": -1.858, "band_gap_with_spin_orbit_eV": 1.24, "dimensions_of_bonding": 3, "is_polar": false, "nearest_neighbours_Å": {"Os–F": 1.89, "Ag–F": 2.42}, "neighbours": {"Ag": "6 F at 2.42 Å [AgF₆ octahedron]", "Os": "6 F at 1.89 Å [OsF₆ octahedron]", "F": "1 Os at 1.89 Å and 1 Ag at 2.42 Å (Os–F–Ag 133°)"}, "shortest_distances_of_other_pairs_Å": {"Ag–Os": 3.96}, "lowest_mixture_of_other_formulas": [{"formula": "AgOs2F12", "space_group": "P-1", "share_of_atoms": 0.897, "formation_energy_eV_per_atom": -1.884, "structure_is_by_analogy": true}, {"formula": "Ag2F", "space_group": "P-3m1", "share_of_atoms": 0.098, "formation_energy_eV_per_atom": -0.847, "structure_is_from": "the Materials Project"}, {"formula": "Os", "share_of_atoms": 0.005}], "energy_above_that_mixture_meV_per_atom": -85}, "structure": {"cell": {"a": 5.224, "c": 15.421}, "sites": [["Ag", "3a", 0, 0, 0], ["Os", "3b", 0, 0, 0.5], ["F", "18f", 0.0201, 0.3037, 0.4284]], "relaxed_in": "r²SCAN", "before_relaxation": {"source": "a guess, made by putting other elements into another crystal's structure, and relaxing or resizing it with learned potentials", "space_group": "P-1", "cell": {"a": 5.058, "b": 5.123, "c": 5.787, "alpha": 65.22, "beta": 65.19, "gamma": 60.53}, "sites": [["Ag", "1a", 0, 0, 0], ["Os", "1h", 0.5, 0.5, 0.5], ["F", "2i", 0.1122, 0.7148, 0.7152], ["F", "2i", 0.2892, 0.5381, 0.2763], ["F", "2i", 0.4551, 0.1198, 0.7212]]}}, "notes_on_the_results": {"notes": ["The crystal's relaxation began in space group P-1 with 8 atoms in the primitive cell, and ended within 0.03 Å of the higher symmetry of space group R-3.", "Through its 6 F, Ag shares corners with 6 Os. Through its 6 F, Os shares corners with 6 Ag.", "Another structure of this formula, one built by analogy with a form of AgSnF₆, in space group P-1, is level with the crystal, and has nearly the same volume.", "Without a U, the gap in r²SCAN of a compound with moments on an open d shell can be several times too narrow."]}, "run_times": {"relaxation_and_ground_state": ["The learned potential PET-MAD, first guess at the structure, which DFT may not use (8 atoms): 15 s on 4 vCPUs (Intel Xeon).", "r²SCAN single point, 9 runs: from 3 s (8 atoms, 60 k-points, light settings) to 18 s (16 atoms, 32 k-points, spin-polarised, light settings) on 4 vCPUs (AMD EPYC), summing to 91 s.", "r²SCAN single point (16 atoms, 160 k-points, spin-polarised): 13 s on 16 vCPUs (AMD EPYC).", "r²SCAN relaxation, 4 runs (spin-polarised): from 12 s (8 atoms, 80 k-points, 8 steps) to 16 s (16 atoms, 48 k-points, 7 steps) on 16 vCPUs (AMD EPYC), summing to 55 s.", "r²SCAN single point with band energies, 3 runs (16 atoms, spin-polarised): from 6 s (32 k-points, bands at 11 k-points) to 27 s (160 k-points, bands at 144 k-points) on 16 vCPUs (AMD EPYC), summing to 48 s.", "r²SCAN+SOC single point with band energies, 2 runs (16 atoms, 32 k-points): 20 s (bands at 11 k-points) and 25 s (with a search for the band edges over many further k-points) on 16 vCPUs (AMD EPYC).", "Together these used 50 vCPU-minutes."]}}